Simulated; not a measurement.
{"formula": "Cd7ZnTe8", "space_group": "F-43m", "property": "pair of antisites", "of": {"defect": "Cd and Zn on each other's sites", "charge": 0}, "method": {"name": "r²SCAN+rVV10 supercell, relaxed in a fixed cell", "program": "dft", "known_error": "It wasn't checked against measurement; in seven tests a larger cell changed it by up to 0.34 eV, and may change it by more where the two atoms aren't neighbours or leave their sites."}, "notes": ["Two nearby atoms of unlike elements, from among Cd, Te and Zn, were exchanged in a supercell of 64 atoms that repeats every 12.9 Å, and all atoms were relaxed in the fixed cell.", "Only the neutral defect was calculated, though in a crystal with a gap a charged one may cost less.", "An element's sites are numbered in the order in which the structure lists them.", "The values leave out spin–orbit coupling.", "The remaining notes are on the crystal's structure and ground state.", "Without spin–orbit coupling, a narrow gap in r²SCAN+rVV10 of a compound of Sb, Te, Hg or Tl can be too wide as well as too narrow.", "With spin–orbit coupling a gap in r²SCAN+rVV10 is usually too narrow, so it needn't be nearer the real one than the gap without."], "caution": "The crystal's structure or ground state is in some doubt; see the notes after the results.", "structure": {"cell": {"a": 12.924}, "sites": [["Cd", "4a", 0, 0, 0], ["Cd", "24g", 0.0015, 0.25, 0.25], ["Zn", "4b", 0.5, 0.5, 0.5], ["Te", "16e", 0.3804, 0.3804, 0.3804], ["Te", "16e", 0.8749, 0.8749, 0.8749]], "relaxed_in": "r²SCAN+rVV10", "starting_structure": "an ordered model of a disordered alloy, made by putting other elements into a structure from the Materials Project or the Crystallography Open Database and relaxing it with the learned potential PET-OMat"}, "values": {"energy_to_exchange_two_nearby_atoms_eV": -0.15}, "ground_state": {"method": "r²SCAN+rVV10", "program": "dft", "energy_above_hull_meV_per_atom": 7, "magnetic_order": "none"}, "notes_on_the_results": {"notes": ["The cheapest pair is Cd1–Zn (6.46 Å), whose exchange takes −0.15 eV. Since that is below zero, the crystal is lower with some atoms exchanged than in this order.", "The mean distance to the atoms that were nearest to each site goes from 2.80 to 2.65 Å with Zn on Cd1's site (4 Te) and from 2.68 to 2.83 Å with Cd on Zn's site (4 Te).", "The crystal's gap in r²SCAN+rVV10 is 1.19 eV, and the swap leaves no level deep in it, and no free electrons or holes.", "A learned potential (PET-OMat) gave DFT its first guesses, and found no other low minimum by pushing the atoms around this pair, leaving aside any in which it goes back. Also relaxed: Cd2–Zn (4.57 Å), 0.05 eV higher. Further pairs were relaxed only with that potential, which puts Cd2–Te2 (2.81 Å), Cd2–Te1 (2.83 Å), Cd1–Te2 (2.80 Å) and 3 more higher, though it can misrank them.", "The remaining notes are on the crystal's structure and ground state.", "The ground state's band edges weren't searched for again with spin–orbit coupling, so its gap with that may be too wide."]}, "run_times": {"this_property": ["The learned potential PET-OMat, relaxations of a supercell with an antisite pair (64 atoms, 8 defect positions): 60 s on 16 vCPUs (AMD EPYC).", "r²SCAN+rVV10 relaxation in a fixed cell, 3 runs (64 atoms, 4 k-points): from 19 s (2 steps) to 45 s (4 steps) on 16 vCPUs, summing to 1.7 min.", "r²SCAN+rVV10 single point (64 atoms, 4 k-points, spin-polarised): 4 s on one H100 GPU.", "r²SCAN+rVV10 single point, 2 runs: 21 s (16 atoms, 108 k-points) and 2.4 min (64 atoms, 4 k-points, spin-polarised) on 4 vCPUs (Intel Xeon 6975P-C).", "r²SCAN+rVV10 single point, 4 runs (64 atoms): from 36 s (4 k-points, spin-polarised) to 1.7 min (3×3×3 k-mesh) on 16 vCPUs, summing to 4.8 min.", "Together these used 2.2 vCPU-hours and 4 s of an H100.", "Its runs, timed or not, include those on the perfect crystal."]}}